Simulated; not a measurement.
{"formula": "CaZnO2", "space_group": "P3_121", "property": "Seebeck coefficient against doping and temperature", "of": {"carriers": "holes"}, "method": {"name": "Boltzmann equation at a constant relaxation time, on HSE06's bands with spin–orbit coupling, as our own script fitted them to its levels and r²SCAN's", "program": "The DFT code and BoltzTraP2 26.3.1", "known_error": "In our only tests with gaps over 1 eV in r²SCAN, on three oxides and TiCoSb, whose gaps reach 2.2 eV, it fell short of all 14 measured coefficients, typically by a third."}, "notes": ["BoltzTraP2 interpolated the bands from 109 k-points that symmetry leaves distinct, and misses further points near the edges by about 1 meV.", "Each mass is that of one parabolic band with as many holes and the same conductivity or Seebeck coefficient.", "The values without an axis are for grains of all orientations side by side.", "While one sign of carrier conducts, the coefficient depends on how the relaxation time changes with energy, and not on its length. The second set of values has scattering in proportion to the density of states, which in doped crystals missed measurements by more, nearly always falling short, and sometimes had the wrong sign.", "Doping only moves the Fermi level in the static crystal's bands, which is crude at 10²¹ per cm³. Phonon drag and polarons are left out, and whether the crystal can be so doped or so heated isn't calculated.", "The remaining notes are on the crystal's structure and ground state.", "The gap in r²SCAN is typically 20 to 30% too narrow, by our tests."], "caution": "Some of these results are doubtful; see the notes after them.", "values": {"net_doping_per_cm3": [1e+18, 1e+19, 1e+20, 1e+21], "seebeck_coefficient_microvolt_per_K": {"300 K": [796, 598, 401, 212], "600 K": [862, 664, 466, 268], "900 K": [891, 693, 495, 296]}, "seebeck_coefficient_with_scattering_by_density_of_states_microvolt_per_K": {"300 K": [709, 511, 316, 144], "600 K": [821, 622, 425, 233], "900 K": [874, 676, 478, 282]}, "seebeck_coefficient_by_axis_microvolt_per_K": {"a": {"300 K": [795, 597, 400, 212], "600 K": [864, 665, 467, 269], "900 K": [892, 694, 496, 297]}, "c": {"300 K": [798, 600, 403, 213], "600 K": [860, 662, 463, 265], "900 K": [889, 691, 493, 294]}}, "conductivity_over_relaxation_time_1e18_per_ohm_m_s": {"300 K": [0.0049, 0.049, 0.48, 4.7], "600 K": [0.0037, 0.037, 0.37, 3.6], "900 K": [0.0029, 0.029, 0.29, 2.8]}, "conductivity_over_relaxation_time_by_axis_1e18_per_ohm_m_s": {"a": {"300 K": [0.005, 0.05, 0.5, 4.8], "600 K": [0.0038, 0.038, 0.38, 3.7], "900 K": [0.003, 0.03, 0.3, 2.9]}, "c": {"300 K": [0.0046, 0.046, 0.46, 4.5], "600 K": [0.0035, 0.035, 0.35, 3.4], "900 K": [0.0027, 0.027, 0.27, 2.6]}}, "fermi_level_below_the_valence_band_top_eV": {"300 K": [-0.17, -0.11, -0.05, 0.02], "600 K": [-0.4, -0.28, -0.16, -0.04], "900 K": [-0.66, -0.48, -0.3, -0.11]}, "conductivity_mass_in_electron_masses": {"300 K": [5.8, 5.8, 5.8, 6.0], "600 K": [7.7, 7.7, 7.7, 7.9], "900 K": [9.7, 9.7, 9.7, 10]}, "seebeck_mass_in_electron_masses": {"300 K": [10, 10, 10, 11], "600 K": [8.7, 8.7, 8.7, 8.5], "900 K": [7.3, 7.3, 7.2, 7.1]}, "highest_power_factor_over_relaxation_time_1e10_W_per_m_K2_s": {"300 K": 21, "600 K": 26, "900 K": 25}, "doping_at_that_power_factor_per_cm3": {"300 K": 1e+21, "600 K": 1e+21, "900 K": 1e+21}, "seebeck_coefficient_at_that_power_factor_microvolt_per_K": {"300 K": 212, "600 K": 268, "900 K": 296}, "gap_of_these_bands_eV": 4.04}, "structure": {"cell": {"a": 5.466, "c": 6.373}, "sites": [["Ca", "3a", 0.355, 0, "1/3"], ["Zn", "3b", 0.395, 0, "5/6"], ["O", "6c", 0.0662, 0.6669, 0.9332]], "relaxed_in": "r²SCAN", "starting_structure": "a calculated one from the Alexandria database"}, "ground_state": {"method": "r²SCAN", "program": "dft", "energy_above_hull_meV_per_atom": 92, "magnetic_order": "none"}, "notes_on_the_results": {"notes": ["The holes are so heavy that they may hop rather than move in bands, which the calculation assumes.", "The bands are r²SCAN's, corrected by a fit to HSE06's own levels at 39 k-points. Near the edges the fit misses a point that is left out of it by about 4 meV, on average.", "The bands have a gap of 4.04 eV, against a gap of 2.91 eV in r²SCAN with spin–orbit coupling.", "Within 0.3 eV of their top, the valence bands have maxima at Γ (one valley, shared by 2 bands), at Γ (one valley, 0.09 eV lower), at A (one valley, 0.18 eV lower), at H (2 valleys, in one spin–orbit branch, 0.23 eV lower) and further off at other points. Valleys with a barrier of under 15 meV between them count as one. Where the coupling parts the spins, a valley that is named for a point may lie beside it.", "The highest power factor is sought among the dopings of 10¹⁷ to 10²¹ per cm³ that give the coefficient the carriers' own sign, and leave the Fermi level within 0.5 eV of the gap. At 300, 600 and 900 K it is still rising at one of those limits.", "The remaining notes are on the crystal's structure and ground state.", "Another structure of this formula, one built by analogy with a form of SrZnO₂, in space group Pnma, lies 58 meV per atom below the crystal."]}, "run_times": {"this_property": ["r²SCAN+SOC single point with band energies, 4 runs (12 atoms, 72 k-points): from 12 s (bands at 7 k-points) to 74 s (bands at 70 k-points) on 16 vCPUs (Intel Xeon), summing to 2.0 min.", "r²SCAN+SOC single point with band energies (12 atoms, 72 k-points, bands at 3 k-points): 30 s on 4 vCPUs (Intel Xeon).", "Gaussian-process model of a hybrid's correction to the bands, 3 runs: 1 to 2 s each on 4 vCPUs (AMD EPYC), summing to 5 s.", "HSE06+SOC single point with band energies, 2 runs (12 atoms, 3×3×3 k-mesh, light settings): 4.0 min (bands at 18 k-points) and 4.4 min (bands at 14 k-points) on 16 vCPUs (Intel Xeon).", "BoltzTraP2, band interpolation and Boltzmann transport (12 atoms, 20 bands, 109 irreducible k-points): 8 s on 4 vCPUs (AMD EPYC).", "BoltzTraP2, band interpolation and search for valleys (12 atoms, 20 bands, 109 irreducible k-points): 3 s on 4 vCPUs (AMD EPYC).", "Together these used 2.8 vCPU-hours."]}}